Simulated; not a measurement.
{"formula": "RbC2N3", "space_group": "P2_1/c", "property": "band gap", "method": {"name": "HSE06, without phonons or spin–orbit coupling, but for the values that name the coupling", "program": "dft", "known_error": "In our tests on crystals other than halides to which it gave 4 to 6 eV, HSE06 missed 14 measured band gaps by 0.4 eV on average, nearly always too narrow, and 28 edges of absorption by as much, either way."}, "notes": ["Coordinates of k are in the reciprocal axes of the conventional cell."], "values": {"band_gap_eV": 4.95, "gap_type": "indirect", "valence_top_at": "Γ", "conduction_bottom_at": "zone-boundary point k = (0.5, 0, 0)", "least_direct_gap_eV": 5.15, "least_direct_gap_at": "Γ", "band_gap_with_spin_orbit_eV": 4.95}, "structure": {"cell": {"a": 3.906, "b": 12.36, "c": 25.413, "beta": 97.89}, "sites": [["Rb", "4e", 0.0494, 0.1496, 0.0146], ["Rb", "4e", 0.1408, 0.589, 0.0986], ["Rb", "4e", 0.4123, 0.0065, 0.2435], ["C", "4e", 0.048, 0.715, 0.7925], ["C", "4e", 0.1905, 0.2506, 0.7923], ["C", "4e", 0.2206, 0.6479, 0.3498], ["C", "4e", 0.2663, 0.6768, 0.8778], ["C", "4e", 0.3839, 0.4993, 0.4017], ["C", "4e", 0.4577, 0.631, 0.9642], ["N", "4e", 0.091, 0.1787, 0.7563], ["N", "4e", 0.089, 0.678, 0.3004], ["N", "4e", 0.1356, 0.6384, 0.8297], ["N", "4e", 0.2544, 0.5394, 0.3565], ["N", "4e", 0.2931, 0.1895, 0.3268], ["N", "4e", 0.3145, 0.7174, 0.3903], ["N", "4e", 0.3512, 0.6004, 0.9162], ["N", "4e", 0.4453, 0.1505, 0.4908], ["N", "4e", 0.4981, 0.0457, 0.941]], "relaxed_in": "r²SCAN", "starting_structure": "a calculated one from the Materials Project"}, "ground_state": {"method": "r²SCAN", "program": "dft", "energy_above_hull_meV_per_atom": 0, "band_gap_eV": 4.14, "magnetic_order": "none"}, "notes_on_the_results": {"notes": ["Spin–orbit coupling doesn't change the gap in r²SCAN on this structure, and so is taken not to change HSE06's."]}, "run_times": {"this_property": ["HSE06 single point with band energies (72 atoms, 6 k-points, bands at 6 k-points): 64 s on 32 vCPUs (AMD EPYC).", "r²SCAN+SOC single point with band energies (72 atoms, 10 k-points, with a search for the band edges over many further k-points): 78 s on 16 vCPUs (AMD EPYC).", "Together these used 55 vCPU-minutes.", "Of these, the runs added for a study of the band edges with spin–orbit coupling (methods run: r²SCAN+SOC) used 21 vCPU-minutes.", "A calculation may also rest on runs that weren't added for it."]}}